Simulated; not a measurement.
{"formula": "Pb2MnReO6", "space_group": "I4mm", "property": "Bader charges", "method": {"name": "r²SCAN+U (U = 1.7 eV on Mn), with Bader's analysis of the density", "program": "our DFT code", "known_error": "In our tests on over 100 crystals, our DFT code's and VASP's mean charges of an element differed by 0.01 e in the median, and by about 0.3 e at most, in perchlorates, where our DFT code's match a calculation with all the electrons."}, "notes": ["Sites are numbered by element in the order of the structure's list, and are given only where an element's atoms differ by 0.05 e or more.", "A Bader charge is not an oxidation state: in a salt it's usually smaller, and in an alloy it also counts how the atoms share the space.", "Our own script averages the atoms' charges, and gives any maximum of the density on a bond between two like atoms of a non-metal or metalloid to those atoms.", "The values leave out spin–orbit coupling.", "The remaining notes are on the crystal's structure and ground state.", "The magnetic orders were compared without spin–orbit coupling, which is strong on Re, and can change which is lowest.", "r²SCAN+U can choose the wrong magnetic order, or give one to a crystal that really has none."], "caution": "The crystal's structure or ground state is in some doubt; see the notes after the results.", "structure": {"cell": {"a": 5.642, "c": 8.754}, "sites": [["Pb", "4b", 0, 0.5, 0], ["Mn", "2a", 0, 0, 0.2348], ["Re", "2a", 0, 0, 0.6912], ["O", "2a", 0, 0, 0.4643], ["O", "2a", 0, 0, 0.8931], ["O", "8c", 0.2435, 0.2435, 0.6651]], "relaxed_in": "r²SCAN+U (U = 1.7 eV on Mn)", "starting_structure": "a calculated one from the Materials Project"}, "values": {"mean_charges_e": {"Pb": 1.42, "Mn": 1.58, "Re": 2.79, "O": -1.2}, "charges_of_unlike_sites_e": {"O1": -1.28, "O2": -1.04, "O3": -1.22}, "mean_basin_volumes_Å3": {"Pb": 21.1, "Mn": 10.3, "Re": 9.5, "O": 12.9}}, "ground_state": {"method": "r²SCAN+U", "program": "our DFT code", "energy_above_hull_meV_per_atom": 6, "magnetic_order": "antiferromagnetic"}, "notes_on_the_results": {"notes": ["The remaining notes are on the crystal's structure and ground state.", "The crystal's relaxation began in space group Fm-3m with 10 atoms in the primitive cell, and didn't keep that symmetry.", "Against the structure on which the magnetic orders were first compared, the lowest one's relaxation strains the crystal by up to 7.5% and shifts atoms by up to 0.38 Å.", "The crystal has moments on Re, which has no U, and in our tests on such compounds so narrow a gap in r²SCAN+U was typically a seventh of HSE06's."]}, "run_times": {"this_property": ["Our DFT code, r²SCAN+U single point with Bader charges (20 atoms, 392 k-points, spin-polarised): 2.4 min on 16 vCPUs (AMD EPYC)."]}}